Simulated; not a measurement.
{"film": "organosilicate glass (SiCOH) with CH₂ as a quarter of its bridges", "guest": "Sr", "method": "Plane-wave PAW DFT in our DFT code, at Γ, in fixed periodic cells with one added atom of the guest. Many starts were proposed by a learned potential, and r²SCAN found every structure here, with a cutoff of 330 eV, coarse grids and a held total spin. Energies are single points at those structures, with a free spin and the program's search for lower electronic states, in r²SCAN, r²SCAN+rVV10 and PBEsol at 570 eV, and in HSE06 and DD-PBE0 at 510 eV. (The cutoffs are smooth, and the program's warnings quote their upper ends, 10% higher.) Another method may prefer another site, spin or path than r²SCAN's. DD-PBE0 is PBE0 with 1/ε∞ of exact exchange, here 0.44. A full shell with a wide gap was tested for a magnetic state only in r²SCAN. There is no spin–orbit coupling, and no thermal or zero-point term. A cell's highest filled and lowest empty Kohn–Sham levels are given where they lie at the guest, shifted for its images, which can put them outside the gap.", "cells": "The film is modelled by 5 periodic cells, with no surface, which were chosen from 12 for a low energy and a wide gap. Each was built from chosen groups, with no dangling bond, by Wooten, Winer and Weaire's bond switching on our own rough springs, at a chosen 1.75 g/cm³, so its chemistry is assumed, and a deposited film has more defects. The learned potential PET-MAD-S 1.6 then relaxed each, with or without a brief anneal, and kept whichever of 50 or more local disturbances lowered it, and r²SCAN+rVV10 relaxed it to zero stress. This record uses 3 of them.", "check_against_measurements": "We found no measured energy of solution or charge level to check these against. Ten ions' bonds in silica, two silicate glasses and As₂Se₃ were a mean of 3.7% from those in X-ray absorption, and mostly too long, which missed our mark of 3%. The measured ions have compensating charges nearby, which these lack, and six are in a glass of another composition.", "known_errors": "Cells scatter by a median 0.14 eV, and in 10 trials another seed's first search moved the stablest energy by a mean of 0.15 eV (each about 6% of a typical one), and at worst by 0.65 eV. In cells four times as large, 9 energies at charge +1 moved by a mean of 0.02 eV (about 1%), 16 at +2 by 0.10 eV (2%), and 10 at higher charges by 0.25 eV (5%), and at worst by 0.53 eV. About a tenth of charged sites have a potential that is centred away from the guest, and can be further off. VASP's r²SCAN, at the same structures, differed from 21 energies of solution by a mean of 0.04 eV (1.5%). A search twice as hard found a site over 0.1 eV lower for 16 of 81 charges, and ended that much higher for 3. Real films have rarer and deeper sites, and other defects, than a few small cells do, and their density may differ.", "film_alone": {"atoms_in_a_cell": {"Si": 32, "C": 16, "O": 48, "H": 32}, "density_g_per_cm3": 1.85, "r²SCAN_permittivity_at_Γ_as_a_median_of_three_cells": {"static": 3.51, "optical": 2.25}, "gap_at_Γ_eV": {"r²SCAN": 5.6, "r²SCAN+rVV10": 5.43, "PBEsol": 5.04, "HSE06": 6.34, "DD-PBE0": 8.67}}, "definitions": "An energy of solution is that of moving one atom from its own crystal (fcc Sr, relaxed in each semilocal method on a dense mesh), or from the vacuum, to the lowest site found in a cell. Any electrons go to or from the middle of that method's gap. A real contact sets another Fermi level, and each eV higher adds the charge × 1 eV, so a negative energy needn't mean that the metal dissolves. A charge is the whole cell's, and needn't be the guest's oxidation state. Its images are corrected by Kumagai and Oba's scheme. Charges from 0 to +2 were tried. A learned potential relaxed over 100 starts in a cell, in its voids and its bonds, and at each charge r²SCAN relaxed the lowest few and some others. In cell 1 r²SCAN also started from low sites found there for Ba. In cell 2 r²SCAN also started from low sites found there for Ba. In cell 3 r²SCAN also started from low sites found there for Ca. The guest replaces no atom, so a slow reaction with the film could end lower. A charge has values only if r²SCAN leaves no loose electron, hole or spin in the film in at least half of the cells, though the film's own bonds may take up or give a pair of electrons. A level under 0 or over the gap lies in a band. Two of the film's atoms count as bonded up to 0.33 Å over their covalent radii's sum, unless both are Si, Ge, B or P and they share two or more N, O or C neighbours. A bond is listed as broken or made only if their distance also changes by over 0.5 Å, and a metal's contacts with metals, Si or Ge aren't listed.", "stablest_charge_at_mid-gap": {"r²SCAN": "+2", "r²SCAN+rVV10": "+2", "PBEsol": "+2", "HSE06": "+2", "DD-PBE0": "+2"}, "its_mean_energy_of_solution_eV": {"from_its_crystal": {"r²SCAN": -1.06, "r²SCAN+rVV10": -1.38, "PBEsol": -0.98}, "from_the_free_atom": {"r²SCAN": -2.89, "r²SCAN+rVV10": -3.35, "PBEsol": -2.79, "HSE06": -2.83, "DD-PBE0": -3.35}}, "mean_charge_levels_over_the_valence_edge_eV": {"r²SCAN": {"+2/0": 3.2}, "r²SCAN+rVV10": {"+2/0": 3.18}, "PBEsol": {"+2/0": 2.95}, "HSE06": {"+2/0": 3.86}, "DD-PBE0": {"+2/0": 5.29}}, "methods_agree_on": {"the_stablest_charge": true, "the_sign_from_its_crystal": true, "the_sign_from_the_free_atom": true}, "by_charge": {"0": {"mean_from_its_crystal_eV": {"r²SCAN": -0.26, "r²SCAN+rVV10": -0.44, "PBEsol": -0.13}, "mean_from_the_free_atom_eV": {"r²SCAN": -2.09, "r²SCAN+rVV10": -2.42, "PBEsol": -1.94, "HSE06": -1.46, "DD-PBE0": -1.45}, "r²SCAN_lowest_sites": {"cell 1": {"from_its_crystal_eV": -0.19, "film's_bonds_changed": {"broken": {"C–H": 1}, "made": {"Si–H": 1}}, "neighbours_Å": "H 2.52, O 2.53, O 2.55, C 2.63, O 2.79, O 2.92", "guest's_Bader_charge_e": 1.64, "cell's_moment_μB": 0, "highest_filled_level": {"over_the_film's_valence_edge_eV": 1.47, "share_on_the_guest": 0.07}, "atoms_within_3.6_Å_of_the_guest_xyz": "H -2.14 0.44 -1.25; O 0.09 1.51 2.03; O -1.99 1.42 0.70; C 2.13 1.35 -0.75; O 0.69 -0.03 -2.70; O 1.52 -1.58 1.94; H 2.90 0.57 -0.77; Si 1.36 1.47 -2.34; H 2.30 -1.94 -0.92; Si -1.55 1.67 2.24; O 0.03 2.46 -2.23; Si -3.29 0.64 -0.10; H -2.81 -1.73 -0.83"}, "cell 2": {"from_its_crystal_eV": 0.0, "film's_bonds_changed": {"broken": {"C–H": 1}, "made": {"Si–H": 1}}, "neighbours_Å": "H 2.27, O 2.51, O 2.59, C 2.67, O 2.77", "guest's_Bader_charge_e": 1.64, "cell's_moment_μB": 0, "highest_filled_level": {"over_the_film's_valence_edge_eV": 1.28, "share_on_the_guest": 0.06}, "atoms_within_3.6_Å_of_the_guest_xyz": "H -0.76 -2.12 -0.30; O 1.46 -1.83 -0.91; O -1.97 0.65 1.55; C 0.50 1.87 1.85; O 0.09 -0.66 -2.69; H -2.19 0.68 -1.74; H 0.93 2.70 1.27; Si 0.53 -3.16 -0.29; Si -1.24 2.09 2.13; H -0.30 -2.54 2.01; Si 1.48 -1.55 -2.51; C 0.48 -3.16 1.58"}, "cell 3": {"from_its_crystal_eV": -0.6, "film's_bonds_changed": {"broken": {"Si–O": 1, "C–H": 1}, "made": {"Si–H": 1}}, "neighbours_Å": "O 2.27, O 2.65, C 2.79, O 2.86, O 2.87, O 2.93, O 3.13", "guest's_Bader_charge_e": 1.66, "cell's_moment_μB": 0, "highest_filled_level": {"over_the_film's_valence_edge_eV": 1.64, "share_on_the_guest": 0.06}, "atoms_within_3.6_Å_of_the_guest_xyz": "O -1.91 -0.61 -1.07; O -1.69 1.98 0.47; C 2.60 -0.90 0.44; O 0.53 -2.79 0.33; O -0.58 0.06 2.81; O -0.51 1.42 -2.51; H 1.36 2.12 1.79; O 0.37 3.02 -0.69; H 2.69 -0.66 1.50; Si -0.54 3.15 0.65; Si 2.18 -2.62 0.11; C 0.45 2.65 2.11; H -0.83 -1.03 -3.18; Si -2.74 -1.94 -0.91; Si -0.79 -3.27 1.12; O -2.13 -2.82 0.34"}}}, "+1": {"mean_from_its_crystal_eV": {"r²SCAN": -0.2, "r²SCAN+rVV10": -0.51, "PBEsol": -0.14}, "mean_from_the_free_atom_eV": {"r²SCAN": -2.03, "r²SCAN+rVV10": -2.49, "PBEsol": -1.95, "HSE06": -1.68, "DD-PBE0": -1.89}, "r²SCAN_lowest_sites": {"cell 1": {"from_its_crystal_eV": -0.31, "charge_correction_in_that_eV": 0.53, "film's_bonds_changed": "none", "neighbours_Å": "O 2.60, O 2.75, O 2.75, O 2.81", "guest's_Bader_charge_e": 1.13, "cell's_moment_μB": 1.0, "guest's_Hirshfeld_moment_μB": 0.62, "highest_filled_level": {"over_the_film's_valence_edge_eV": 3.21, "share_on_the_guest": 0.45}, "atoms_within_3.6_Å_of_the_guest_xyz": "O 1.18 -1.93 1.27; O -0.80 0.66 2.54; O -1.34 2.30 0.69; O 2.42 -1.15 -0.83; Si -0.74 2.29 2.24; Si 2.62 -2.07 0.52; H -1.46 -3.05 1.01; O 0.83 2.65 2.21"}, "cell 2": {"from_its_crystal_eV": -0.02, "charge_correction_in_that_eV": 0.5, "film's_bonds_changed": "none", "neighbours_Å": "O 2.59, O 2.69, H 2.71, O 2.74, O 2.94", "guest's_Bader_charge_e": 1.22, "cell's_moment_μB": 1.0, "guest's_Hirshfeld_moment_μB": 0.49, "atoms_within_3.6_Å_of_the_guest_xyz": "O -1.10 2.09 1.06; O -2.12 1.28 -1.05; H 1.68 -2.10 -0.36; O 0.57 -0.58 -2.61; O 1.70 1.58 -1.80; H 0.14 -2.99 -0.52; C 1.13 -2.83 -0.98; O 3.27 -0.01 -0.43; Si -2.41 2.35 0.13; O 1.25 2.59 1.84; Si 0.95 0.96 -3.15"}, "cell 3": {"from_its_crystal_eV": -0.27, "charge_correction_in_that_eV": 0.51, "film's_bonds_changed": "none", "neighbours_Å": "O 2.49, O 2.51, O 2.52, O 2.66, O 2.69", "guest's_Bader_charge_e": 1.38, "cell's_moment_μB": 1.0, "guest's_Hirshfeld_moment_μB": 0.32, "atoms_within_3.6_Å_of_the_guest_xyz": "O 0.92 -2.02 -1.12; O 1.32 1.46 -1.56; O -1.73 0.44 1.79; O -1.06 2.23 -0.99; O 0.66 0.40 2.57; H -1.78 -2.03 -0.99; H -0.51 -2.37 1.79; H 1.24 -2.50 1.55; Si 0.19 2.59 -2.00; Si -0.82 0.85 3.09; C 0.29 -3.04 1.44; Si 0.12 -3.36 -0.40; O 2.88 -0.71 1.86"}}}, "+2": {"mean_from_its_crystal_eV": {"r²SCAN": -1.06, "r²SCAN+rVV10": -1.38, "PBEsol": -0.98}, "mean_from_the_free_atom_eV": {"r²SCAN": -2.89, "r²SCAN+rVV10": -3.35, "PBEsol": -2.79, "HSE06": -2.83, "DD-PBE0": -3.35}, "r²SCAN_lowest_sites": {"cell 1": {"from_its_crystal_eV": -1.19, "charge_correction_in_that_eV": 1.84, "film's_bonds_changed": "none", "neighbours_Å": "O 2.57, O 2.59, O 2.61, O 2.62, O 2.66, O 2.75, O 2.90, O 3.01, O 3.14", "guest's_Bader_charge_e": 1.71, "cell's_moment_μB": 0, "atoms_within_3.6_Å_of_the_guest_xyz": "O 1.51 0.63 -1.98; O 0.58 1.11 2.26; O -1.37 2.09 -0.75; O -1.75 0.31 1.92; O -0.78 -2.19 -1.30; O 0.95 2.56 0.26; O 1.74 -1.84 -1.42; O 3.01 -0.12 -0.01; Si 2.66 -0.49 -1.57; O -3.12 0.28 -0.21; Si -2.99 -0.53 1.21; Si -0.13 3.18 -0.79; Si -0.74 0.71 3.15; Si 0.49 -2.42 -2.30; Si 1.30 2.55 1.87; C -2.48 -2.31 1.00"}, "cell 2": {"from_its_crystal_eV": -0.74, "charge_correction_in_that_eV": 1.89, "film's_bonds_changed": "none", "neighbours_Å": "O 2.56, O 2.58, O 2.66, H 2.71, O 2.78, O 2.84, O 2.97", "guest's_Bader_charge_e": 1.74, "cell's_moment_μB": 0, "atoms_within_3.6_Å_of_the_guest_xyz": "O -1.49 1.75 1.12; O 1.34 1.34 -1.76; O 0.24 -0.83 -2.51; H 1.13 -2.46 -0.24; O -2.41 0.93 -1.01; O 2.80 -0.28 -0.38; O 0.85 2.24 1.75; Si 0.60 0.69 -3.13; C 0.66 -3.15 -0.95; Si 2.91 1.17 -1.21; O 2.64 0.53 2.04; Si -2.78 2.01 0.15; H -0.35 -3.40 -0.60; Si -0.64 2.73 2.14; Si 3.33 -0.62 1.14"}, "cell 3": {"from_its_crystal_eV": -1.24, "charge_correction_in_that_eV": 1.87, "film's_bonds_changed": "none", "neighbours_Å": "O 2.47, O 2.50, O 2.52, O 2.53, O 2.67, O 2.94", "guest's_Bader_charge_e": 1.71, "cell's_moment_μB": 0, "atoms_within_3.6_Å_of_the_guest_xyz": "O 0.65 -2.01 -1.28; O 1.23 1.46 -1.61; O 0.47 0.53 2.41; O -1.91 0.32 1.63; O -1.19 2.11 -1.12; O 2.48 -0.61 1.45; H -0.73 -2.42 1.68; H 1.03 -2.58 1.41; H -2.09 -2.06 -1.09; Si -1.06 0.81 2.95; Si 0.06 2.53 -2.13; C 0.06 -3.08 1.29; Si -0.13 -3.37 -0.56; Si 1.92 -0.11 2.92; Si 2.09 -2.02 -2.12"}}}}, "run_times": ["the guest's starting places, by geometry alone, 3 runs: 12 to 28 s each on 4 vCPUs (AMD EPYC, Intel Xeon).", "relaxations with a learned potential, and not DFT, 18 runs (129 atoms): 6 to 37 s each on one shared H100.", "relaxations at each charge, in r²SCAN at the searches' cutoff, in our DFT code, 3 runs (129 atoms): 1,132 to 2,516 s each on 8 vCPUs (AMD EPYC 9755, Intel Xeon).", "relaxations at each charge, in r²SCAN at the searches' cutoff, in our DFT code, 9 runs (129 atoms): 32 to 168 s each on 4 vCPUs (AMD EPYC, Intel Xeon).", "relaxations of the film with the guest taken out, in r²SCAN at the searches' cutoff, in our DFT code, 6 runs (128 atoms): 240 to 569 s each on 4 vCPUs (AMD EPYC 9755).", "single points in r²SCAN, with the search for lower states, in our DFT code, 3 runs (128 atoms): 51 to 198 s each on 8 vCPUs (AMD EPYC 9755).", "single points in r²SCAN, then r²SCAN+rVV10, then PBEsol, with the search for lower states, in our DFT code, 12 runs (128 to 129 atoms): 62 to 259 s each on 8 vCPUs (AMD EPYC, AMD EPYC 9755, Intel Xeon).", "single points in HSE06, then DD-PBE0, with the search for lower states, in our DFT code, 3 runs (128 atoms): 14 to 16 s each on one H200.", "single points in HSE06, then DD-PBE0, with the search for lower states, in our DFT code, 9 runs (129 atoms): 15 to 26 s each on one H100.", "the free atom in r²SCAN, in our DFT code (1 atoms): 42 s on 8 vCPUs (AMD EPYC).", "the free atom in r²SCAN+rVV10, in our DFT code (1 atoms): 44 s on 8 vCPUs (AMD EPYC).", "the free atom in PBEsol, in our DFT code (1 atoms): 8 s on 8 vCPUs (AMD EPYC).", "the free atom in HSE06, in our DFT code (1 atoms): 36 s on 8 vCPUs (AMD EPYC).", "the free atom in DD-PBE0, in our DFT code (1 atoms): 72 s on 8 vCPUs (AMD EPYC).", "the guest's own crystal, relaxed in r²SCAN, in our DFT code (1 atoms): 41 s on 8 vCPUs (AMD EPYC).", "the guest's own crystal, relaxed in r²SCAN+rVV10, in our DFT code (1 atoms): 44 s on 8 vCPUs (AMD EPYC).", "the guest's own crystal, relaxed in PBEsol, in our DFT code (1 atoms): 12 s on 8 vCPUs (AMD EPYC)."]}